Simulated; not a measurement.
{"formula": "C4H5BrN2S", "space_group": "Pca2_1", "property": "orbital make-up of the electronic states", "method": {"name": "r²SCAN+rVV10, with Löwdin's projections of the states", "program": "our DFT code", "known_error": "In our tests on 61 crystals, our DFT code and VASP agreed within 0.05 eV on a centre and 1 point on a share nine times in ten, but another choice of orbitals often changes a share by 10 to 60% of itself, and typically moves a centre by 0.1 eV, or by 0.3 for an early metal's d and 0.7 for a metal's p."}, "notes": ["Our DFT code projects the states on free atoms' orbitals, made orthogonal by Löwdin's method, and our own script averages over energy, so counts and shares are approximate.", "A shell's centre is the mean energy of the middle 80% of its filled states, over all its element's atoms, and its marks are the means around their 10% and 90% points. Its count includes its share of the bonds, so a formally empty shell has one too.", "Energies are from the valence-band top, and states are counted down to −12 eV. A shell may have gaps between its marks, so its centre is a mean and needn't be a level. Weight in a distant band can pull a mark far out, and the centre too.", "The shares of the highest filled and the lowest empty state are means over any states that are degenerate with them. Those within 0.3 eV can differ, since a flatter band nearby can outweigh that state.", "The rest of the states lies in shells that aren't named, such as most elements' outer s, or in no orbital, as between the atoms.", "These states are calculated without spin–orbit coupling, which would split Br 4p.", "The remaining notes are on the crystal's structure and ground state.", "In a crystal of molecules, the gap in r²SCAN+rVV10 was typically 35 to 45% narrower than by G₀W₀ in our tests."], "caution": "Some of these results are doubtful; see the notes after them.", "structure": {"cell": {"a": 13.971, "b": 4.582, "c": 10.317}, "sites": [["C", "4a", 0.0767, 0.0852, 0], ["C", "4a", 0.081, 0.8771, 0.9033], ["C", "4a", 0.1711, 0.7977, 0.8625], ["C", "4a", 0.2475, 0.1107, 0.0174], ["H", "4a", 0.0101, 0.1691, 0.039], ["H", "4a", 0.0172, 0.7838, 0.8612], ["H", "4a", 0.1486, 0.3505, 0.1241], ["H", "4a", 0.1844, 0.6415, 0.7852], ["H", "4a", 0.1845, 0.8421, 0.3838], ["N", "4a", 0.1567, 0.1985, 0.0495], ["N", "4a", 0.2492, 0.9103, 0.9188], ["S", "4a", 0.1548, 0.232, 0.5906], ["Br", "4a", 0.0783, 0.6493, 0.255]], "relaxed_in": "r²SCAN+rVV10", "starting_structure": "a measured one from the Crystallography Open Database"}, "values": {"filled_shells": {"C 2p": {"electrons_per_atom": 2.5, "centre_eV": -5.92, "lower_mark_eV": -9.8, "upper_mark_eV": -2.5}, "H 1s": {"electrons_per_atom": 0.6, "centre_eV": -6.86, "lower_mark_eV": -10.0, "upper_mark_eV": -4.4}, "N 2p": {"electrons_per_atom": 3.3, "centre_eV": -6.86, "lower_mark_eV": -10.7, "upper_mark_eV": -2.6}, "S 3p": {"electrons_per_atom": 4.3, "centre_eV": -1.27, "lower_mark_eV": -4.7, "upper_mark_eV": -0.1}, "Br 4p": {"electrons_per_atom": 5.7, "centre_eV": -0.67, "lower_mark_eV": -1.0, "upper_mark_eV": -0.2}}, "shares_within_0.3_eV_of_the_valence_band_top_percent": {"S 3p": 54, "Br 4p": 30, "C 2p": 7, "N 2p": 7, "the rest": 2}, "shares_within_0.3_eV_of_the_conduction_band_bottom_percent": {"C 2p": 68, "N 2p": 26, "Br 4p": 2, "the rest": 4}, "shares_of_the_highest_filled_state_percent": {"Br 4p": 45, "S 3p": 42, "C 2p": 6, "N 2p": 5, "the rest": 1}, "shares_of_the_lowest_empty_state_percent": {"C 2p": 69, "N 2p": 26, "Br 4p": 1, "the rest": 4}}, "ground_state": {"method": "r²SCAN+rVV10", "program": "our DFT code", "energy_above_hull_meV_per_atom": 215, "magnetic_order": "none"}, "notes_on_the_results": {"notes": ["What a shell has below the lowest energy that is counted, as in the 2s bands of N, O and F, is left out, so its count can be short. That limit may run through a band here, so the marks and centres of H 1s and N 2p may depend on it."]}, "run_times": {"this_property": ["Our DFT code, r²SCAN+rVV10 single point with density of states (52 atoms, 54 k-points, 288-point k-mesh for the density of states): 2.1 min on 16 vCPUs (AMD EPYC)."]}}